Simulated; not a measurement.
{"formula": "Li3Y3ZrO8", "space_group": "C222", "property": "electric field gradients and quadrupole couplings", "method": {"name": "r²SCAN", "program": "dft", "known_error": "In our tests on 74 crystals, 83 quadrupole couplings of various elements lay typically 10% from the measured ones, and within 25% four times in five, though small ones can be far off."}, "notes": ["The gradients are for atoms at rest. Vzz is the tensor's principal value of largest size. A coupling is the size of eQVzz/h, for the isotope's tabulated quadrupole moment Q (Stone, IAEA, INDC(NDS)-0833, 2021). A site's number counts its element's sites in the structure's order.", "The remaining notes are on the crystal's structure and ground state.", "The gap in r²SCAN is typically 20 to 30% too narrow, by our tests."], "caution": "Some of these results are doubtful; see the notes after them.", "values": {"sites": {"Li1": {"Vzz_1e21_V_per_m2": 0.35, "asymmetry": 0.15, "Vzz_axis": "along b", "isotope": "7Li", "quadrupole_coupling_size_MHz": 0.341, "highest_NQR_line_MHz": 0.171}, "Li2": {"Vzz_1e21_V_per_m2": 0.21, "asymmetry": 0.22, "Vzz_axis": "along b", "isotope": "7Li", "quadrupole_coupling_size_MHz": 0.206, "highest_NQR_line_MHz": 0.104}, "Y1": {"Vzz_1e21_V_per_m2": 5.06, "asymmetry": 0.48}, "Y2": {"Vzz_1e21_V_per_m2": 5.99, "asymmetry": 0.52}, "Zr": {"Vzz_1e21_V_per_m2": -6.61, "asymmetry": 0.01, "isotope": "91Zr", "quadrupole_coupling_size_MHz": 28.1, "highest_NQR_line_MHz": 8.44}, "O1": {"Vzz_1e21_V_per_m2": 3.0, "asymmetry": 0.57, "isotope": "17O", "quadrupole_coupling_size_MHz": 1.86, "highest_NQR_line_MHz": 0.528}, "O2": {"Vzz_1e21_V_per_m2": -3.22, "asymmetry": 0.98, "isotope": "17O", "quadrupole_coupling_size_MHz": 2.0, "highest_NQR_line_MHz": 0.529}, "O3": {"Vzz_1e21_V_per_m2": 0.84, "asymmetry": 0.98, "isotope": "17O", "quadrupole_coupling_size_MHz": 0.521, "highest_NQR_line_MHz": 0.138}}}, "structure": {"cell": {"a": 6.171, "b": 10.579, "c": 6.069}, "sites": [["Li", "2a", 0, 0, 0], ["Li", "4k", 0.25, 0.25, 0.2413], ["Y", "2b", 0, 0.5, 0], ["Y", "4k", 0.25, 0.25, 0.7464], ["Zr", "2d", 0, 0, 0.5], ["O", "4g", 0, 0.2855, 0], ["O", "4h", 0, 0.2039, 0.5], ["O", "8l", 0.2244, 0.0308, 0.757]], "relaxed_in": "r²SCAN", "starting_structure": "a calculated one from the Materials Project"}, "ground_state": {"method": "r²SCAN", "program": "dft", "energy_above_hull_meV_per_atom": 53, "magnetic_order": "none"}, "notes_on_the_results": {"notes": ["Where the asymmetry is near 1, Vzz's sign and axis say little."]}, "run_times": {"this_property": ["r²SCAN single point with electric field gradients (15 atoms, 192 k-points): 24 s on 4 vCPUs (Intel Xeon)."]}}